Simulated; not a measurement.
{"formula": "GdRuO4", "space_group": "P-1", "property": "Mössbauer parameters", "of": {"nucleus": "99Ru"}, "method": {"name": "r²SCAN", "program": "dft", "known_error": "In our tests its isomer shifts missed 11 measured ones by 0.06 mm/s on average, of a range of 1.9."}, "notes": ["The parameters are for atoms at rest. Velocities are for the γ ray of 89.4 keV. The coupling is eQVzz, for the excited level's tabulated quadrupole moment Q of +231 mb (Stone, IAEA, INDC(NDS)-0833, 2021). A site's number counts its element's sites in the structure's order.", "The hyperfine field rests on the calculated magnetic order, leaves out its orbital and dipolar parts, which can be as large, and isn't given as a value. In our tests on two oxides, with parallel spins, it was 0.9 and 2.9 times the measured one.", "The isomer shift is against Ru metal, from the density at the nucleus by a straight line that is fitted to the measured shifts of 11 sites. Four of those are complex ions, which we calculated in salts of our own choice. We haven't compared this nucleus's calculated couplings with measured ones.", "Spin–orbit coupling is left out, which can move the gradients at and beside Gd. In our tests it moved some heavy elements' by next to nothing, and Bi's in Bi₂Se₃ by over half.", "The gradients are those of the magnetic state, whose order, uneven filling of the orbitals or slight distortion can give a site a gradient or an asymmetry that the structure's symmetry forbids.", "The gradient at Ru depends on how its open d shell is filled, which spin–orbit coupling, left out here, can change. In our tests on four salts of Fe with nearly degenerate d orbitals, the splittings were mostly 1.6 to 3 times too large.", "A range runs over a site's atoms, which the magnetic state makes differ.", "The remaining notes are on the crystal's structure and ground state.", "r²SCAN can choose the wrong magnetic order, or give one to a crystal that really has none."], "caution": "The crystal's structure or ground state is in some doubt; see the notes after the results.", "values": {"sites": {"Ru1": {"isomer_shift_mm_per_s": 0.04, "quadrupole_coupling_mm_per_s": 0.33, "Vzz_1e21_V_per_m2": {"from": 4.19, "to": 4.33}, "asymmetry": 0.61, "Vzz_axis": "towards a neighbouring O", "contact_hyperfine_field_T": null}, "Ru2": {"isomer_shift_mm_per_s": 0.03, "quadrupole_coupling_mm_per_s": 0.27, "Vzz_1e21_V_per_m2": 3.52, "asymmetry": {"from": 0.69, "to": 0.72}, "contact_hyperfine_field_T": null}}, "mean_isomer_shift_mm_per_s": 0.04}, "structure": {"cell": {"a": 5.373, "b": 7.443, "c": 7.484, "alpha": 79.84, "beta": 87.46, "gamma": 89.53}, "sites": [["Gd", "2i", 0.2023, 0.4013, 0.3244], ["Gd", "2i", 0.2665, 0.8955, 0.3616], ["Ru", "2i", 0.2398, 0.2979, 0.834], ["Ru", "2i", 0.2814, 0.8019, 0.836], ["O", "2i", 0.0233, 0.8758, 0.67], ["O", "2i", 0.0424, 0.3268, 0.6136], ["O", "2i", 0.0871, 0.799, 0.0556], ["O", "2i", 0.1577, 0.5535, 0.8343], ["O", "2i", 0.3694, 0.0532, 0.8273], ["O", "2i", 0.3998, 0.2929, 0.0608], ["O", "2i", 0.4733, 0.629, 0.3094], ["O", "2i", 0.4989, 0.1772, 0.3889]], "relaxed_in": "r²SCAN", "starting_structure": "a guess, made by putting other elements into another crystal's structure, and relaxing or resizing it with learned potentials"}, "ground_state": {"method": "r²SCAN", "program": "dft", "energy_above_hull_meV_per_atom": 0, "magnetic_order": "ferrimagnetic", "kind_of_order_is_decided_in_this_method": false}, "notes_on_the_results": {"notes": ["At Ru1 the calculation gives a contact hyperfine field of +48.6 T, counted as positive along the crystal's net spin moment.", "At Ru2 the calculation gives a contact hyperfine field of −48.0 T, counted as positive along the crystal's net spin moment.", "By Löwdin's projections, Ru1's d orbitals hold 5.96 electrons, and dxy + dx²−y² − (dxz + dyz)/2 − dz² is +0.02, with z along the axis of Vzz; Ru2's d orbitals hold 5.96 electrons, and dxy + dx²−y² − (dxz + dyz)/2 − dz² is +0.02, with z along the axis of Vzz. These counts move charge from anions to cations, so they compare only between sites with like neighbours, and to about 0.03 electron. A positive imbalance makes Vzz more positive, but uneven p orbitals, which aren't counted, often outweigh it.", "The remaining notes are on the crystal's structure and ground state.", "The crystal's relaxation began in space group P2_1/c with 24 atoms in the primitive cell, and didn't keep that symmetry.", "The magnetic order is undecided, since the lowest states are too close to rank with confidence.", "The magnetic order is in doubt, since the runs that ranked the orders may have filled the orbitals differently.", "Without a U, the gap in r²SCAN of a compound with moments on an open d shell can be several times too narrow.", "The ground state leaves out spin–orbit coupling, which is strong on Ru, and can change or remove the moments, and with them the order and any gap."]}, "run_times": {"this_property": ["r²SCAN single point with electric field gradients (24 atoms, 128 k-points, spin-polarised): 2.1 min on 16 vCPUs (AMD EPYC).", "r²SCAN single point (24 atoms, 128 k-points, spin-polarised): 3.2 min on 16 vCPUs (AMD EPYC).", "Together these used 86 vCPU-minutes."]}}